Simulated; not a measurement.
{"series": "Ions by the loss of NtBu from M(NtBu)Br, in the gas", "what_changes": "the central atom, M", "about": "These values are gathered from the members' own records, and the series may have further members that aren't given here. A pair of members is compared in the methods that have both. The methods disagree on it if two put it in opposite orders, each by more than any stated margin, and it's otherwise too close to tell if one is within that margin. Signs are counted likewise. A percentage is null where the mean size is within the margin. Agreement between methods doesn't show that they're right.", "quantities": [{"quantity": "the threshold at 0 K of dissociative attachment, with the electron on what is lost, in eV", "methods_and_checks": ["A threshold is the least energy that an electron has to bring for the parts at rest, with no barrier or resonance calculated, and a negative one means that the step gives out energy. Single points in PySCF, in a triple-zeta basis with diffuse functions (quadruple zeta for CCSD(T)), on ωB97X-D3(BJ) structures, with a shared spin–orbit shift and, unless the value is vertical, zero-point energy. A member may never have been made. Each ion has the lowest form that any start reached. Other isomers weren't searched for, and may lie lower. Thresholds of attachment aren't checked against measurements."], "members": [{"member": "e⁻ + Nb(NtBu)Br → NbBr + NtBu⁻", "note": "ωB97M-V is 0.42 eV from CCSD(T) for this value, so the main value is unsure.", "ωB97M-V": 5.03, "PBE0-D3(BJ)": 5.07, "r²SCAN-D4": 5.01, "B2GP-PLYP-D3(BJ)": 5.57, "CCSD(T)": 5.45}, {"member": "e⁻ + Ta(NtBu)Br → TaBr + NtBu⁻", "note": "The methods disagree on the spin of TaBr: the quintet is lower in PBE0-D3(BJ) and r²SCAN-D4, by up to 0.28 eV. The relaxed TaBr is taken as the triplet in every method. The methods disagree on the spin of TaBr: the singlet is lower in r²SCAN-D4, by up to 0.02 eV. The relaxed TaBr is taken as the triplet in every method. Its own record has more doubts.", "ωB97M-V": 5.54, "PBE0-D3(BJ)": 5.83, "r²SCAN-D4": 5.87, "B2GP-PLYP-D3(BJ)": 6.13, "CCSD(T)": 5.8}, {"member": "e⁻ + Mo(NtBu)Br → MoBr + NtBu⁻", "note": "ωB97M-V is 0.45 eV from CCSD(T) for this value, so the main value is unsure.", "ωB97M-V": 4.16, "PBE0-D3(BJ)": 4.24, "r²SCAN-D4": 4.23, "B2GP-PLYP-D3(BJ)": 4.65, "CCSD(T)": 4.61}], "agreement": {"margin": 0.05, "all methods": {"on_each_member's_sign": {"agree": 3, "disagree": 0}, "on_each_pair's_order": {"agree": 3, "disagree": 0}}, "PBE0-D3(BJ) against ωB97M-V": {"on_each_member's_sign": {"agree": 3, "disagree": 0}, "on_each_pair's_order": {"agree": 3, "disagree": 0}, "mean_difference": 0.137, "mean_absolute_difference_as_percent_of_the_mean_size": 2.8, "mean_absolute_difference_in_changes_between_members_as_percent_of_their_mean_size": 18.1}, "r²SCAN-D4 against ωB97M-V": {"on_each_member's_sign": {"agree": 3, "disagree": 0}, "on_each_pair's_order": {"agree": 3, "disagree": 0}, "mean_difference": 0.127, "mean_absolute_difference_as_percent_of_the_mean_size": 2.9, "mean_absolute_difference_in_changes_between_members_as_percent_of_their_mean_size": 25.4}, "B2GP-PLYP-D3(BJ) against ωB97M-V": {"on_each_member's_sign": {"agree": 3, "disagree": 0}, "on_each_pair's_order": {"agree": 3, "disagree": 0}, "mean_difference": 0.54, "mean_absolute_difference_as_percent_of_the_mean_size": 11.0, "mean_absolute_difference_in_changes_between_members_as_percent_of_their_mean_size": 7.2}, "CCSD(T) against ωB97M-V": {"on_each_member's_sign": {"agree": 3, "disagree": 0}, "on_each_pair's_order": {"agree": 3, "disagree": 0}, "mean_difference": 0.377, "mean_absolute_difference_as_percent_of_the_mean_size": 7.7, "mean_absolute_difference_in_changes_between_members_as_percent_of_their_mean_size": 13.8}}}, {"quantity": "the threshold at 0 K of dissociative ionisation, in eV", "methods_and_checks": ["A threshold is the least energy that an electron has to bring for the parts at rest, with no barrier or resonance calculated, and a negative one means that the step gives out energy. Single points in PySCF, in a triple-zeta basis with diffuse functions (quadruple zeta for CCSD(T)), on ωB97X-D3(BJ) structures, with a shared spin–orbit shift and, unless the value is vertical, zero-point energy. A member may never have been made. Each ion has the lowest form that any start reached. Other isomers weren't searched for, and may lie lower. The check that follows covers only the members that are marked as within it. On 16 measured thresholds of dissociative ionisation (of halomethanes, three hydrides and three carbonyls), ωB97M-V is off by a mean of 0.25 eV (2.1%), which passes the limit of 3% that was set beforehand, as do its trends."], "members": [{"member": "e⁻ + Nb(NtBu)Br → NbBr⁺ + NtBu + 2 e⁻", "note": "ωB97M-V is 0.42 eV from CCSD(T) for this value, so the main value is unsure.", "ωB97M-V": 12.43, "PBE0-D3(BJ)": 12.45, "r²SCAN-D4": 12.51, "B2GP-PLYP-D3(BJ)": 12.85, "CCSD(T)": 12.85}, {"member": "e⁻ + Ta(NtBu)Br → TaBr⁺ + NtBu + 2 e⁻", "note": "The triplet of Ta(NtBu)Br lies too close to its singlet to be sure of its spin. In ωB97M-V, Ta(NtBu)Br is a mixture of spins (⟨S²⟩ is 0.59, against 0.00 for a pure singlet), and no energy is corrected for that.", "ωB97M-V": 13.34, "PBE0-D3(BJ)": 13.19, "r²SCAN-D4": 13.2, "B2GP-PLYP-D3(BJ)": 13.66, "CCSD(T)": 13.57}, {"member": "e⁻ + Mo(NtBu)Br → MoBr⁺ + NtBu + 2 e⁻", "note": "ωB97M-V is 0.64 eV from CCSD(T) for this value, so the main value is unsure. CCSD(T) is unsure, since its triples move it by 0.65 eV for this value.", "ωB97M-V": 12.39, "PBE0-D3(BJ)": 12.52, "r²SCAN-D4": 12.76, "B2GP-PLYP-D3(BJ)": 12.87, "CCSD(T)": 13.04}], "agreement": {"margin": 0.05, "all methods": {"on_each_member's_sign": {"agree": 3, "disagree": 0}, "on_each_pair's_order": {"agree": 2, "disagree": 0, "too_close_to_tell": 1}}, "PBE0-D3(BJ) against ωB97M-V": {"on_each_member's_sign": {"agree": 3, "disagree": 0}, "on_each_pair's_order": {"agree": 2, "disagree": 0, "too_close_to_tell": 1}, "mean_difference": 0.0, "mean_absolute_difference_as_percent_of_the_mean_size": 0.8, "mean_absolute_difference_in_changes_between_members_as_percent_of_their_mean_size": 29.5}, "r²SCAN-D4 against ωB97M-V": {"on_each_member's_sign": {"agree": 3, "disagree": 0}, "on_each_pair's_order": {"agree": 2, "disagree": 0, "too_close_to_tell": 1}, "mean_difference": 0.103, "mean_absolute_difference_as_percent_of_the_mean_size": 1.5, "mean_absolute_difference_in_changes_between_members_as_percent_of_their_mean_size": 53.7}, "B2GP-PLYP-D3(BJ) against ωB97M-V": {"on_each_member's_sign": {"agree": 3, "disagree": 0}, "on_each_pair's_order": {"agree": 2, "disagree": 0, "too_close_to_tell": 1}, "mean_difference": 0.407, "mean_absolute_difference_as_percent_of_the_mean_size": 3.2, "mean_absolute_difference_in_changes_between_members_as_percent_of_their_mean_size": 16.8}, "CCSD(T) against ωB97M-V": {"on_each_member's_sign": {"agree": 3, "disagree": 0}, "on_each_pair's_order": {"agree": 2, "disagree": 0, "too_close_to_tell": 1}, "mean_difference": 0.433, "mean_absolute_difference_as_percent_of_the_mean_size": 3.4, "mean_absolute_difference_in_changes_between_members_as_percent_of_their_mean_size": 44.2}}}, {"quantity": "the threshold at 0 K of dissociative attachment, with the electron on what remains, in eV", "methods_and_checks": ["A threshold is the least energy that an electron has to bring for the parts at rest, with no barrier or resonance calculated, and a negative one means that the step gives out energy. Single points in PySCF, in a triple-zeta basis with diffuse functions (quadruple zeta for CCSD(T)), on ωB97X-D3(BJ) structures, with a shared spin–orbit shift and, unless the value is vertical, zero-point energy. A member may never have been made. Each ion has the lowest form that any start reached. Other isomers weren't searched for, and may lie lower. Thresholds of attachment aren't checked against measurements."], "members": [{"member": "e⁻ + Nb(NtBu)Br → NbBr⁻ + NtBu", "note": "ωB97M-V is 0.40 eV from CCSD(T) for this value, so the main value is unsure. CCSD(T) is unsure, since its triples move it by 0.62 eV for this value. Its own record has more doubts.", "ωB97M-V": 4.19, "PBE0-D3(BJ)": 4.07, "r²SCAN-D4": 4.04, "B2GP-PLYP-D3(BJ)": 4.76, "CCSD(T)": 4.59}, {"member": "e⁻ + Ta(NtBu)Br → TaBr⁻ + NtBu", "note": "The triplet of Ta(NtBu)Br lies too close to its singlet to be sure of its spin. In ωB97M-V, Ta(NtBu)Br is a mixture of spins (⟨S²⟩ is 0.59, against 0.00 for a pure singlet), and no energy is corrected for that.", "ωB97M-V": 4.54, "PBE0-D3(BJ)": 4.67, "r²SCAN-D4": 4.77, "B2GP-PLYP-D3(BJ)": 5.06, "CCSD(T)": 4.81}, {"member": "e⁻ + Mo(NtBu)Br → MoBr⁻ + NtBu", "note": "ωB97M-V is 0.38 eV from CCSD(T) for this value, so the main value is unsure. CCSD(T) is unsure, since its triples move it by 0.66 eV for this value.", "ωB97M-V": 3.2, "PBE0-D3(BJ)": 3.17, "r²SCAN-D4": 3.22, "B2GP-PLYP-D3(BJ)": 3.69, "CCSD(T)": 3.57}], "agreement": {"margin": 0.05, "all methods": {"on_each_member's_sign": {"agree": 3, "disagree": 0}, "on_each_pair's_order": {"agree": 3, "disagree": 0}}, "PBE0-D3(BJ) against ωB97M-V": {"on_each_member's_sign": {"agree": 3, "disagree": 0}, "on_each_pair's_order": {"agree": 3, "disagree": 0}, "mean_difference": -0.00667, "mean_absolute_difference_as_percent_of_the_mean_size": 2.3, "mean_absolute_difference_in_changes_between_members_as_percent_of_their_mean_size": 18.7}, "r²SCAN-D4 against ωB97M-V": {"on_each_member's_sign": {"agree": 3, "disagree": 0}, "on_each_pair's_order": {"agree": 3, "disagree": 0}, "mean_difference": 0.0333, "mean_absolute_difference_as_percent_of_the_mean_size": 3.4, "mean_absolute_difference_in_changes_between_members_as_percent_of_their_mean_size": 28.4}, "B2GP-PLYP-D3(BJ) against ωB97M-V": {"on_each_member's_sign": {"agree": 3, "disagree": 0}, "on_each_pair's_order": {"agree": 3, "disagree": 0}, "mean_difference": 0.527, "mean_absolute_difference_as_percent_of_the_mean_size": 13.2, "mean_absolute_difference_in_changes_between_members_as_percent_of_their_mean_size": 6.0}, "CCSD(T) against ωB97M-V": {"on_each_member's_sign": {"agree": 3, "disagree": 0}, "on_each_pair's_order": {"agree": 3, "disagree": 0}, "mean_difference": 0.347, "mean_absolute_difference_as_percent_of_the_mean_size": 8.7, "mean_absolute_difference_in_changes_between_members_as_percent_of_their_mean_size": 9.7}}}]}